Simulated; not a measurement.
{"series": "BO*, on the clean faces of conductors", "what_changes": "the face", "about": "These values are gathered from the members' own records, and the series may have further members that aren't given here. A pair of members is compared in the methods that have both. The methods disagree on it if two put it in opposite orders, each by more than any stated margin, and it's otherwise too close to tell if one is within that margin. Signs are counted likewise. A percentage is null where the mean size is within the margin. Agreement between methods doesn't show that they're right.", "quantities": [{"quantity": "the energy of BH3(g) + H2O(g) → BO* + 2.5 H2(g), in eV", "methods_and_checks": ["Plane-wave PAW DFT. rev-vdW-DF2 made the structures and vibrations, from starts that learned potentials proposed, and r²SCAN+rVV10, optB88-vdW and RPBE are single points on those structures. optB88-vdW is close kin to rev-vdW-DF2, so their agreement shows little, and RPBE has no dispersion, so it binds large fragments too weakly. A star marks what is adsorbed. Each fragment is alone in its cell on a clean face, where a film that grows is crowded and rough. Energies are electronic, with no zero-point energy unless they say so. Against 9 binding energies of H, O and small molecules on Ru, Rh and Ir, derived from measurements, the mean absolute error was 0.33 eV (29% of the mean size) in rev-vdW-DF2, 0.49 (43%) in r²SCAN+rVV10, 0.33 (29%) in optB88-vdW and 0.29 (25%) in RPBE. In rev-vdW-DF2, all of them were too strong. RPBE's error is mostly that of NH₃ and two alkanes, which it binds too weakly or not at all. In rev-vdW-DF2, 7 differences between them of over 0.2 eV (0.61 on average) were 25% off, and 100% had the right sign. So rev-vdW-DF2 missed our pass mark (0.2 eV and 25%, with differences under 50% off and 85% right in sign). Trends between faces are barely tested. No measured case had a halogen, a precursor or a large ligand, or was on Mo or a compound. No measured case had B, Si, P, a bare cluster or a C–C scission, and the error in an energy of formation grows with each atom."], "members": [{"member": "Al₃Sc(111)", "rev-vdW-DF2": -1.66, "r²SCAN+rVV10": -1.58, "optB88-vdW": -1.71, "RPBE": -1.17}, {"member": "Al₃Ta(110)", "rev-vdW-DF2": -1.78, "r²SCAN+rVV10": -1.74, "optB88-vdW": -1.78, "RPBE": -1.3}, {"member": "Al₃Ti(110)", "rev-vdW-DF2": -1.94, "r²SCAN+rVV10": -1.88, "optB88-vdW": -1.94, "RPBE": -1.43}, {"member": "C54-TiSi₂(111)", "rev-vdW-DF2": -1.48, "r²SCAN+rVV10": -1.34, "optB88-vdW": -1.49, "RPBE": -1.12}, {"member": "CoAl(110)", "rev-vdW-DF2": -2.43, "r²SCAN+rVV10": -2.53, "optB88-vdW": -2.4, "RPBE": -1.94}, {"member": "CoSi(100)", "rev-vdW-DF2": -1.75, "r²SCAN+rVV10": -1.8, "optB88-vdW": -1.75, "RPBE": -1.24}, {"member": "CoSi₂(111)", "rev-vdW-DF2": -1.87, "r²SCAN+rVV10": -1.84, "optB88-vdW": -1.86, "RPBE": -1.54}, {"member": "CsCl-type RuSi(110)", "rev-vdW-DF2": -1.72, "r²SCAN+rVV10": -1.69, "optB88-vdW": -1.7, "RPBE": -1.26}, {"member": "Ir(111)", "rev-vdW-DF2": -2.08, "r²SCAN+rVV10": -2.09, "optB88-vdW": -2.05, "RPBE": -1.67}, {"member": "Ir(211)", "rev-vdW-DF2": -2.65, "r²SCAN+rVV10": -2.83, "optB88-vdW": -2.54, "RPBE": -2.0}, {"member": "IrAl(110)", "rev-vdW-DF2": -2.32, "r²SCAN+rVV10": -2.38, "optB88-vdW": -2.35, "RPBE": -1.83}, {"member": "MnP-type RhSi(011)", "rev-vdW-DF2": -2.12, "r²SCAN+rVV10": -2.1, "optB88-vdW": -2.1, "RPBE": -1.6}, {"member": "Mo(110)", "rev-vdW-DF2": -2.57, "r²SCAN+rVV10": -2.66, "optB88-vdW": -2.54, "RPBE": -1.99}, {"member": "Mo(111)", "rev-vdW-DF2": -2.86, "r²SCAN+rVV10": -3.02, "optB88-vdW": -2.79, "RPBE": -2.28}, {"member": "Mo(321)", "rev-vdW-DF2": -3.21, "r²SCAN+rVV10": -3.33, "optB88-vdW": -3.15, "RPBE": -2.63}, {"member": "Mo₃Si(110)", "rev-vdW-DF2": -1.91, "r²SCAN+rVV10": -1.86, "optB88-vdW": -1.84, "RPBE": -1.39}, {"member": "NbSi₂(10-12)", "rev-vdW-DF2": -1.96, "r²SCAN+rVV10": -1.89, "optB88-vdW": -1.87, "RPBE": -1.33}, {"member": "NiAl(110)", "rev-vdW-DF2": -1.85, "r²SCAN+rVV10": -1.89, "optB88-vdW": -1.84, "RPBE": -1.3}, {"member": "NiSi(111)", "rev-vdW-DF2": -2.25, "r²SCAN+rVV10": -2.39, "optB88-vdW": -2.15, "RPBE": -1.77}, {"member": "NiSi₂(111)", "rev-vdW-DF2": -1.34, "r²SCAN+rVV10": -1.25, "optB88-vdW": -1.35, "RPBE": -0.87}, {"member": "PtSi(011)", "rev-vdW-DF2": -1.76, "r²SCAN+rVV10": -1.75, "optB88-vdW": -1.73, "RPBE": -1.24}, {"member": "Rh(111)", "rev-vdW-DF2": -2.12, "r²SCAN+rVV10": -2.13, "optB88-vdW": -2.11, "RPBE": -1.71}, {"member": "Rh(211)", "rev-vdW-DF2": -2.91, "r²SCAN+rVV10": -3.08, "optB88-vdW": -2.83, "RPBE": -2.24}, {"member": "RhAl(110)", "rev-vdW-DF2": -2.12, "r²SCAN+rVV10": -2.12, "optB88-vdW": -2.1, "RPBE": -1.73}, {"member": "Ru(0001)", "rev-vdW-DF2": -2.18, "r²SCAN+rVV10": -2.27, "optB88-vdW": -2.15, "RPBE": -1.65}, {"member": "Ru(10-15)", "rev-vdW-DF2": -3.13, "r²SCAN+rVV10": -3.25, "optB88-vdW": -3.04, "RPBE": -2.48}, {"member": "RuAl(100)", "rev-vdW-DF2": -1.89, "r²SCAN+rVV10": -1.9, "optB88-vdW": -1.89, "RPBE": -1.45}, {"member": "TaSi₂(10-12)", "rev-vdW-DF2": -1.85, "r²SCAN+rVV10": -1.82, "optB88-vdW": -1.77, "RPBE": -1.22}, {"member": "W(110)", "rev-vdW-DF2": -2.64, "r²SCAN+rVV10": -2.82, "optB88-vdW": -2.58, "RPBE": -2.08}, {"member": "tetragonal MoSi₂(112)", "rev-vdW-DF2": -1.66, "r²SCAN+rVV10": -1.65, "optB88-vdW": -1.65, "RPBE": -1.16}, {"member": "tetragonal WSi₂(112)", "rev-vdW-DF2": -1.74, "r²SCAN+rVV10": -1.75, "optB88-vdW": -1.72, "RPBE": -1.23}, {"member": "γ-TiAl(110)", "rev-vdW-DF2": -2.19, "r²SCAN+rVV10": -2.16, "optB88-vdW": -2.2, "RPBE": -1.68}, {"member": "δ-Ni₂Si(100)", "rev-vdW-DF2": -2.12, "r²SCAN+rVV10": -2.21, "optB88-vdW": -2.08, "RPBE": -1.63}, {"member": "θ-CuAl₂(001)", "rev-vdW-DF2": -1.77, "r²SCAN+rVV10": -1.73, "optB88-vdW": -1.88, "RPBE": -1.34}], "agreement": {"margin": 0.05, "all methods but RPBE": {"on_each_member's_sign": {"agree": 34, "disagree": 0}, "on_each_pair's_order": {"agree": 482, "disagree": 3, "too_close_to_tell": 76}}, "all methods": {"on_each_member's_sign": {"agree": 34, "disagree": 0}, "on_each_pair's_order": {"agree": 471, "disagree": 13, "too_close_to_tell": 77}}, "r²SCAN+rVV10 against rev-vdW-DF2": {"on_each_member's_sign": {"agree": 34, "disagree": 0}, "on_each_pair's_order": {"agree": 506, "disagree": 0, "too_close_to_tell": 55}, "mean_difference": -0.0265, "mean_absolute_difference_as_percent_of_the_mean_size": 3.3, "mean_absolute_difference_in_changes_between_members_as_percent_of_their_mean_size": 19.2}, "optB88-vdW against rev-vdW-DF2": {"on_each_member's_sign": {"agree": 34, "disagree": 0}, "on_each_pair's_order": {"agree": 491, "disagree": 1, "too_close_to_tell": 69}, "mean_difference": 0.0265, "mean_absolute_difference_as_percent_of_the_mean_size": 1.9, "mean_absolute_difference_in_changes_between_members_as_percent_of_their_mean_size": 9.9}, "RPBE against rev-vdW-DF2": {"on_each_member's_sign": {"agree": 34, "disagree": 0}, "on_each_pair's_order": {"agree": 489, "disagree": 7, "too_close_to_tell": 65}, "mean_difference": 0.51, "mean_absolute_difference_as_percent_of_the_mean_size": 24.1, "mean_absolute_difference_in_changes_between_members_as_percent_of_their_mean_size": 18.2}}}]}